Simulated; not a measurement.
{"formula": "C4H10CaN2O10", "space_group": "C2/c", "property": "Seebeck coefficient against doping and temperature", "of": {"carriers": "electrons"}, "method": {"name": "Boltzmann equation at a constant relaxation time, on r²SCAN's bands with spin–orbit coupling and without rVV10", "program": "The DFT code and BoltzTraP2 26.3.1", "known_error": "In our only tests with gaps over 1 eV in r²SCAN, on three oxides and TiCoSb, whose gaps reach 2.2 eV, it fell short of all 14 measured coefficients, typically by a third. Our checks add no k-points between the lines that a note describes, so a value can occasionally be off by several times what they show, above all where many bands cross near an edge, as in a supercell."}, "notes": ["Each mass is that of one parabolic band with as many electrons and the same conductivity or Seebeck coefficient.", "The values without an axis are for grains of all orientations side by side. In so low a symmetry the axes are the conductivity's principal ones, which are found anew at each doping and temperature.", "While one sign of carrier conducts, the coefficient depends on how the relaxation time changes with energy, and not on its length. The second set of values has scattering in proportion to the density of states, which in doped crystals missed measurements by more, nearly always falling short, and sometimes had the wrong sign.", "The highest power factor is sought among the dopings of 10¹⁷ to 10²¹ per cm³ that give the coefficient the carriers' own sign, and leave the Fermi level within 0.5 eV of the gap.", "Doping only moves the Fermi level in the static crystal's bands, which is crude at 10²¹ per cm³. Phonon drag and polarons are left out, and whether the crystal can be so doped or so heated isn't calculated.", "The remaining notes are on the crystal's structure and ground state.", "The gap in r²SCAN+rVV10 is typically 20 to 30% too narrow, by our tests."], "caution": "Some of these results are doubtful; see the notes after them.", "structure": {"cell": {"a": 12.095, "b": 8.066, "c": 10.268, "beta": 102.83}, "sites": [["Ca", "4e", 0, 0.1872, 0.25], ["C", "8f", 0.033, 0.4206, 0.5236], ["C", "8f", 0.1501, 0.4214, 0.4933], ["O", "8f", 0.0288, 0.2833, 0.0446], ["O", "8f", 0.0785, 0.0582, 0.878], ["O", "8f", 0.1374, 0.3851, 0.3539], ["O", "8f", 0.164, -0.0032, 0.2195], ["O", "8f", 0.1882, 0.2437, 0.818], ["N", "8f", 0.1451, 0.1059, 0.8047], ["H", "8f", 0.0416, 0.4082, 0.6317], ["H", "8f", 0.0529, 0.2072, -0.0188], ["H", "8f", 0.1883, 0.4564, 0.0148], ["H", "8f", 0.2034, 0.3278, 0.5541], ["H", "8f", 0.205, 0.4246, 0.326]], "relaxed_in": "r²SCAN+rVV10", "starting_structure": "a measured one from the Crystallography Open Database"}, "values": {"net_doping_per_cm3": [1e+18, 1e+19, 1e+20, 1e+21], "seebeck_coefficient_microvolt_per_K": {"300 K": [-707, -508, -311, -117], "600 K": [-763, -565, -366, -168], "900 K": [-789, -591, -392, -192]}, "seebeck_coefficient_with_scattering_by_density_of_states_microvolt_per_K": {"300 K": [-667, -469, -272, -83], "600 K": [-735, -536, -338, -141], "900 K": [-768, -569, -370, -171]}, "seebeck_coefficient_by_axis_microvolt_per_K": {"best conducting": {"300 K": [-714, -515, -318, -124], "600 K": [-764, -566, -367, -167], "900 K": [-788, -590, -391, null]}, "second": {"300 K": [-694, -496, -297, -101], "600 K": [-757, -558, -360, -174], "900 K": [-794, -596, -398, -198]}, "third": {"300 K": [-697, -498, -300, -105], "600 K": [-765, -567, -369, -164], "900 K": [-788, -590, -392, -193]}}, "conductivity_over_relaxation_time_1e18_per_ohm_m_s": {"300 K": [0.0038, 0.038, 0.37, 3.1], "600 K": [0.0023, 0.023, 0.23, 2.0], "900 K": [0.0016, 0.016, 0.16, 1.4]}, "conductivity_over_relaxation_time_by_axis_1e18_per_ohm_m_s": {"best conducting": {"300 K": [0.0072, 0.072, 0.71, 6.1], "600 K": [0.0046, 0.046, 0.45, 3.9], "900 K": [0.0031, 0.031, 0.31, null]}, "second": {"300 K": [0.0022, 0.022, 0.21, 1.6], "600 K": [0.0012, 0.012, 0.12, 1.0], "900 K": [0.00085, 0.0085, 0.084, 0.75]}, "third": {"300 K": [0.002, 0.02, 0.2, 1.5], "600 K": [0.0012, 0.012, 0.12, 1.0], "900 K": [0.00084, 0.0084, 0.083, 0.73]}}, "fermi_level_above_the_conduction_band_bottom_eV": {"300 K": [-0.16, -0.1, -0.04, 0.04], "600 K": [-0.37, -0.25, -0.13, 0.0], "900 K": [-0.6, -0.43, -0.25, -0.06]}, "conductivity_mass_in_electron_masses": {"300 K": [7.4, 7.4, 7.5, 9.1], "600 K": [12, 12, 12, 14], "900 K": [18, 18, 18, 20]}, "seebeck_mass_in_electron_masses": {"300 K": [5.2, 5.2, 5.1, 4.3], "600 K": [4.0, 4.0, 4.0, 3.6], "900 K": [3.3, 3.3, 3.3, 3.0]}, "highest_power_factor_over_relaxation_time_1e10_W_per_m_K2_s": {"300 K": 5.2, "600 K": 5.8, "900 K": 5.2}, "doping_at_that_power_factor_per_cm3": {"300 K": 4e+20, "600 K": 7e+20, "900 K": 9e+20}, "seebeck_coefficient_at_that_power_factor_microvolt_per_K": {"300 K": -187, "600 K": -194, "900 K": -198}, "gap_of_these_bands_eV": 3.97}, "ground_state": {"method": "r²SCAN+rVV10", "program": "dft", "energy_above_hull_meV_per_atom": 467, "magnetic_order": "none"}, "notes_on_the_results": {"notes": ["The electrons are so heavy that they may hop rather than move in bands, which the calculation assumes.", "The bands have a gap of 3.97 eV, against a gap of 3.97 eV without spin–orbit coupling.", "Within 0.3 eV of their bottom, the conduction bands have minima at the zone-boundary point k = (1, 0, 0) (one valley), at the zone-boundary point k = (0.5, 0.5, 0) (one valley, 0.11 eV higher), at the zone-boundary point k = (0.5, 0.5, −0.5) (one valley, 0.19 eV higher) and at the zone-boundary point k = (0, 0, 0.5) (one valley, 0.23 eV higher). Here k is in the reciprocal axes of the conventional cell. Valleys with a barrier of under 15 meV between them count as one. Where two bands cross, the interpolation can make the crossing look like a valley.", "The sums count the calculated bands' states within 1.2 eV of the band edges, with BoltzTraP2's limit on the Fermi function's argument (fd._FD_XMAX) set to 60. For the second set, our script finds the mean squared velocity at each energy in bins of 0.005 meV, on up to eight randomly shifted k-meshes.", "BoltzTraP2 interpolated the bands from 136 k-points that symmetry leaves distinct, and misses further points near the edges by about 1 meV. The crystal's lattice planes lie up to 10.0 Å apart, so each k-point near a band edge was put on a line of 12 across the zone, at right angles to those planes. As a check, the sums were repeated with lines of half as many, and with a Fourier series that is smoother from one line to the next, each time with other random shifts. That changes the given tables of Seebeck coefficients and conductivities by 5% or less, with a coefficient's size taken as at least 86 μV/K and at most 500. Any that it changes by over 5%, or doesn't give, is null, as is an axis's coefficient wherever its conductivity is. So is any mass or power factor that rests on one, or itself changes by over 10%, or whose best doping isn't settled.", "The remaining notes are on the crystal's structure and ground state.", "Its volume ends 8% smaller than in the measured structure from which it began. The calculation leaves out thermal and zero-point expansion."]}, "run_times": {"this_property": ["r²SCAN single point, 2 runs (54 atoms): 9 s (24 k-points) and 13 s (75 k-points) on 16 vCPUs (AMD EPYC).", "r²SCAN single point with band energies, 2 runs (54 atoms, 24 k-points): 11 s (bands at 35 k-points) and 27 s (bands at 53 k-points) on 16 vCPUs (AMD EPYC).", "r²SCAN+SOC single point with band energies, 2 runs (54 atoms, 24 k-points): 41 s (bands at 24 k-points) and 49 s (bands at 50 k-points) on 16 vCPUs (Intel Xeon).", "r²SCAN+SOC single point with band energies (54 atoms, 24 k-points, bands at 108 k-points): 13 min on 16 vCPUs (Intel Xeon).", "BoltzTraP2, band interpolation and Boltzmann transport, 3 runs (54 atoms, 14 bands): from 10 s (70 irreducible k-points) to 20 s (136 irreducible k-points) on 4 vCPUs (AMD EPYC), summing to 44 s.", "BoltzTraP2, band interpolation and search for valleys (54 atoms, 14 bands, 34 irreducible k-points): 2 s on 4 vCPUs (AMD EPYC).", "Together these used 4.2 vCPU-hours."]}}